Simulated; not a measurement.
{"formula": "FeRu2Ir6", "space_group": "C2/m", "property": "plasma frequency and Fermi velocity", "method": {"name": "r²SCAN", "program": "The DFT code and BoltzTraP2 26.3.1", "known_error": "In our tests on 28 metals, its plasma frequencies missed the measured ones by 13% in the median and were mostly too high, most of all in the magnets Fe and FeSn, at 1.7 and 2.6 times the measured."}, "notes": ["The sums over the Fermi surface are at 300 K, without spin–orbit coupling. The plasma frequency is Drude's, unscreened. All electrons are taken to have one mean free path λ, which isn't calculated. Correlations that make electrons heavier are left out.", "These are the figures of the magnetic order that is given, and can change much with that order.", "The remaining notes are on the crystal's structure and ground state.", "r²SCAN puts the magnetic metals Cr, Fe and Co too low in energy beside many of their compounds, so one that has been made can seem unstable, most of all where that element is among its competing phases.", "r²SCAN can give a metal moments that are too large, or that the real one lacks, and can choose the wrong order."], "caution": "Some of these results are doubtful; see the notes after them.", "structure": {"cell": {"a": 11.427, "b": 3.815, "c": 6.03, "beta": 108.34}, "sites": [["Fe", "2a", 0, 0, 0], ["Ru", "4i", 0.4432, 0, 0.6629], ["Ir", "4i", 0.1081, 0, 0.6636], ["Ir", "4i", 0.2192, 0, 0.3325], ["Ir", "4i", 0.3345, 0, 0.0024]], "relaxed_in": "r²SCAN", "starting_structure": "a calculated one from the Alexandria database"}, "values": {"plasma_frequency_eV": 3.61, "rms_fermi_velocity_1e5_m_per_s": 2.79, "resistivity_times_mean_free_path_1e-16_ohm_m2": 11.7, "lowest_plasma_frequency_eV": 3.18, "highest_plasma_frequency_eV": 4.02, "resistivity_times_mean_free_path_along_best_axis_1e-16_ohm_m2": 9.55, "resistivity_times_mean_free_path_along_worst_axis_1e-16_ohm_m2": 15.2}, "ground_state": {"method": "r²SCAN", "program": "dft", "energy_above_hull_meV_per_atom": 51, "magnetic_order": "antiferromagnetic"}, "notes_on_the_results": {"notes": ["The plasma frequency is 4.02 eV along b, 3.57 at 6° from c and 3.18 at 6° from the normal to the bc plane, with a root mean square of 3.61. On their own k-mesh, these sums have 0.89 states per eV and atom at the Fermi level.", "The resistivity times λ is 9.55 × 10⁻¹⁶ Ω m² along b, 11.6 at 9° from c and 15.2 at 9° from the normal to the bc plane, with a harmonic mean of 11.7.", "A check of the slopes at some points suggests that the interpolation makes the plasma frequency about 3% too low."]}, "run_times": {"this_property": ["r²SCAN single point with band energies, 72 runs (18 atoms, 432 k-points, spin-polarised): from 51 s (bands at 85 k-points) to 1.9 min (bands at 315 k-points) on 16 vCPUs, summing to 98 min.", "BoltzTraP2, band interpolation and Boltzmann transport, 4 runs (18 atoms): from 8 s (30 bands, 85 irreducible k-points) to 19 s (30 bands, 1,675 irreducible k-points) on 4 vCPUs (AMD EPYC), summing to 45 s.", "BoltzTraP2, band interpolation and Boltzmann transport, 2 runs (18 atoms, 32 bands): 2.6 min (4,730 irreducible k-points) and 9.9 min (14,054 irreducible k-points) on 32 vCPUs.", "Together these used 33 vCPU-hours."]}}